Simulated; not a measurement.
{"formula": "Y2MoTe3O12", "space_group": "Pnma", "property": "vacancy", "of": {"defect": "O vacancy", "site": ["O", "8d", 0.1596, 0.5111, 0.0418], "charge": 0}, "method": {"name": "r²SCAN+rVV10 supercell, relaxed in a fixed cell", "program": "dft", "known_error": "In 25 pure metals the vacancy's energy was 0.3 eV from the measured one on average and up to 1.1 eV off, and O's in twelve oxides 0.8 eV and up to 1.9; no alloy or metallic compound was checked, and of magnetic compounds only two oxides, whose O vacancies were 0.3 and 0.9 eV too high."}, "notes": ["It is in a supercell of 144 atoms that repeats every 10.4 Å.", "In the compound the chemical potential of O is at most its element's, and wherever it is lower, the vacancy costs less by as much.", "Only the neutral defect was calculated, though in a crystal with a gap a charged one may cost less.", "An element's sites are numbered in the order in which the structure lists them.", "The values leave out spin–orbit coupling.", "The remaining notes are on the crystal's structure and ground state.", "In a wide-gap oxide of Ti, V, Nb, Ta, Mo or W, the gap in r²SCAN+rVV10 is typically 0 to 15% below the measured edge of absorption, by our tests."], "structure": {"cell": {"a": 17.364, "b": 11.098, "c": 5.189}, "sites": [["Y", "8d", 0.0609, 0.0777, 0.2467], ["Mo", "4c", 0.1772, 0.25, 0.7349], ["Te", "4c", 0.4515, 0.25, 0.7807], ["Te", "8d", 0.1709, 0.5863, 0.7279], ["O", "4c", 0.0377, 0.25, 0.4885], ["O", "4c", 0.1197, 0.25, 0.0234], ["O", "4c", 0.2703, 0.25, 0.849], ["O", "4c", 0.3587, 0.25, 0.354], ["O", "8d", 0.0104, 0.6151, 0.0982], ["O", "8d", 0.071, 0.5633, 0.5832], ["O", "8d", 0.1596, 0.5111, 0.0418], ["O", "8d", 0.1716, 0.1181, 0.5354]], "relaxed_in": "r²SCAN+rVV10", "starting_structure": "a measured one from the Crystallography Open Database"}, "values": {"formation_energy_with_its_atom_put_in_its_element_eV": 3.14, "the_same_with_no_atom_moved_eV": 3.46, "element_as": "O₂ molecules", "change_of_net_moment_muB": 0.0}, "ground_state": {"method": "r²SCAN+rVV10", "program": "dft", "energy_above_hull_meV_per_atom": 0, "magnetic_order": "none"}, "notes_on_the_results": {"notes": ["Of the sites that DFT relaxed, the cheapest is O7.", "Relaxing moves the nearest atom, Te, by 0.19 Å inwards.", "The crystal's gap in r²SCAN+rVV10 is 3.18 eV, and the vacancy leaves 2.0 electrons in it, about 1.2 eV above the valence band.", "A learned potential (PET-OMat) gave DFT its first guesses, and found no other low minimum by pushing the atoms around this vacancy. Also relaxed: O4, 0.18 eV higher (its largest move is Te's 0.17 Å and its highest filled level lies about 0.9 eV above the valence band); O5, 0.44 eV higher (its largest move is Te's 0.28 Å and its highest filled level lies about 1.4 eV above the valence band); O6, 0.62 eV higher (its largest move is Y's 0.15 Å and its highest filled level lies about 1.5 eV above the valence band); O1, 1.01 eV higher; O8 from the undistorted crystal, 1.49 eV higher; O3, 1.82 eV higher; O8 from its first guess, whose vacancy moves to a neighbouring O3 site, 2.11 eV higher; O2 from the undistorted crystal, 2.39 eV higher."]}, "run_times": {"this_property": ["Choice of a supercell: 2 s on 16 vCPUs (AMD EPYC).", "The learned potential PET-OMat, relaxations of a supercell with a vacancy (143 atoms, 8 defect positions): 8.5 min on 16 vCPUs (AMD EPYC).", "r²SCAN+rVV10 relaxation in a fixed cell, 12 runs (4 k-points): from 72 s (143 atoms, 8 steps) to 4.1 min (143 atoms, 22 steps) on 16 vCPUs (AMD EPYC), summing to 24 min.", "r²SCAN+rVV10 single point, 33 runs: from 15 s (72 atoms, 8 k-points) to 2.2 min (143 atoms, 4 k-points, spin-polarised) on 16 vCPUs (AMD EPYC), summing to 40 min.", "Together these used 20 vCPU-hours.", "Its runs, timed or not, include those on the perfect crystal, but not any shared ones behind its element's energy."]}}